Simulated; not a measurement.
{"material": "amorphous SiO₂/largely crystalline HfO₂ with an oxide layer of 75% Gd and 25% Mg", "family": "dipole layers between amorphous silica and largely crystalline hafnia", "design": {"dopant": "Gd", "codopant": "Mg", "share": 25}, "added_cations_1e14_per_cm2": {"Gd": 5.44, "Mg": 1.81}, "method": "Learned potentials made this structure. NEP89 quenched the two films, and PET-MAD relaxed them, and then, with every mass set to 25 u, melted the middle of the stack at 5000 K, held it at 3200 K for 4.5 ps, cooled it to 1400 K in 9 ps and then to 100 K, and relaxed it. r²SCAN in VASP at 420 eV (PAW, Γ point, dipole correction) then relaxed it for up to 12 steps, towards 0.12 eV/Å. Atoms tagged 0 stayed where the potentials put them, and those tagged 2 moved as one body. A threshold shift is the vacuum step of a blank, which is the same stack with a layer of HfO₂, less this stack's. The learned potential is poor for open 4f shells, so it melted Y in place of Gd, and only the DFT relaxation tells the two apart. There Gd is trivalent, with its 4f electrons held in the core, so their levels are left out of the gap. Our DFT code has no PAW file of Eu, Gd or Yb with 4f in the core, so VASP calculated these cells. The undoped ones are our DFT code's.", "check_against_measurements": "This method missed its check: for six elements, differences between mean shifts were 0.32 V off, where 0.25 was allowed and predicting no change gives 0.44. That supports a large change's direction, and not its size. The other quantities are unchecked. Measured with Gd alone, in other stacks: about −0.35 V from a cap of unknown dose, though +0.11 V without the gate's silicon overlayer (Caraveo-Frescas et al., Applied Physics Letters, 2012).", "limits": "There is no silicon channel, gate metal or fixed charge, and the layer was put at the interface by hand. The potentials have no explicit long-range electrostatics. PET-MAD's energies favour large dipoles more than r²SCAN's do, so it probably exaggerates differences between layers. The slab's free faces can set its gap. The melt's height is fixed by an assumed volume for each oxide, which the added thickness mostly repeats.", "note": "This is one small glass. Its step scatters from glass to glass by 0.6 to 1.2 V, depending on the layer, so only the mean of many is a prediction. A state's shares are of its weight inside VASP's PAW spheres, and another division would give other shares.", "zero_of_the_shifts": "The blank only adds HfO₂ to HfO₂, which should shift nothing, yet its vacuum step lies 0.26 ± 0.05 V from that of the stack with no layer, for an unknown cause. So the zero of these shifts is unsure by about that much, and those from the blank were mostly more negative than the measured ones.", "threshold_shift_of_all_cells_V": {"mean": -0.456, "standard_error": 0.075, "cells": 126, "mean_from_the_stack_with_no_layer": -0.186}, "r2SCAN": {"vacuum_step_hafnia_less_silica_eV": -1.08, "slab_gap_eV": 4.489, "highest_filled_state_shares": {"Si": 0.0, "O": 0.96, "Hf": 0.02, "Gd": 0.02, "Mg": 0.0}, "lowest_empty_state_shares": {"Si": 0.0, "O": 0.14, "Hf": 0.85, "Gd": 0.01, "Mg": 0.0}, "threshold_shift_V": -1.322, "largest_force_left_eV_per_angstrom": 0.124, "dopants": {"Gd": {"effective_coordination_number": 5.14, "oxygen_bond_angstrom": 2.258, "share_of_its_oxygens_on_Si": 0.65, "share_of_its_oxygens_on_Hf": 0.42}, "Mg": {"effective_coordination_number": 3.88, "oxygen_bond_angstrom": 2.007, "share_of_its_oxygens_on_Si": 0.75, "share_of_its_oxygens_on_Hf": 0.38}}, "Si_O_Si_bridges": 39, "oxygens_on_one_Si": 18, "O_O_bonds": 0}, "structure_from_the_learned_potentials": {"cell_angstrom": [10.5, 10.5, 29.0], "elements": "Si O O O O O Si Si Si O O Si O O O O Si O Si O O Si Si O O O Si O O Si O O Si Si O Si O Si O O Si Si Si O O O O O Si O O O O O O O O O Si O O O Si O Si O Si O O O Si O Hf Hf Hf O O O O O O O O O O O O Hf Hf Hf O O Hf Hf Hf O Hf Hf O Hf Hf O O O O O Hf O O O Hf Hf O Hf O O O Hf O Hf O O O O O O O O Hf O O O O O O Hf Hf Hf O Hf O O O O O Gd O Gd O Gd Mg Gd O O Mg Gd O O O O O O Gd", "tags": "1110001011101001010110000001010001111000110010010101001010110110100101012222112221122111111211222121212111221111211122122111122222122121222111221111111111111111111", "positions_angstrom": [[9.437, 4.834, 11.528], [9.019, 5.12, 9.973], [5.525, 9.602, 10.327], [1.648, 9.165, 5.702], [3.771, 7.743, 5.325], [7.476, 1.032, 5.966], [8.935, 2.883, 13.82], [8.667, 5.42, 8.379], [10.334, 7.51, 12.697], [0.932, 10.397, 18.325], [6.32, 4.003, 10.848], [5.131, 8.196, 6.112], [9.001, 4.014, 15.01], [7.151, 5.95, 8.259], [3.136, 3.356, 7.268], [9.889, 8.447, 11.399], [9.757, 3.975, 6.356], [1.367, 7.119, 12.666], [4.71, 3.02, 7.24], [2.046, 2.28, 11.464], [2.081, 4.176, 9.538], [0.182, 9.459, 6.318], [2.316, 7.725, 6.021], [6.136, 0.165, 7.988], [9.752, 8.157, 5.981], [8.655, 4.036, 7.545], [6.038, 0.501, 6.428], [3.444, 1.318, 13.491], [9.465, 2.635, 5.551], [2.015, 3.954, 11.167], [4.958, 1.707, 6.302], [1.26, 6.576, 5.602], [10.224, 6.617, 6.166], [4.117, 9.065, 10.952], [5.604, 6.133, 13.539], [5.794, 2.655, 10.224], [10.029, 0.057, 16.258], [5.891, 5.716, 7.27], [1.317, 1.88, 8.569], [0.708, 3.971, 7.073], [6.633, 10.449, 9.533], [6.14, 7.096, 14.776], [0.189, 0.71, 8.728], [9.818, 6.382, 7.738], [2.374, 6.776, 15.612], [0.458, 9.828, 7.894], [9.933, 0.17, 5.603], [6.848, 1.43, 10.16], [9.016, 1.282, 6.319], [8.634, 3.615, 12.348], [6.062, 6.858, 6.096], [10.402, 0.417, 10.304], [9.345, 1.273, 7.94], [4.539, 5.926, 8.161], [3.563, 7.888, 9.93], [2.402, 7.455, 7.631], [9.399, 6.161, 12.444], [9.585, 5.311, 5.428], [3.374, 1.33, 11.911], [3.128, 4.7, 12.073], [4.741, 8.423, 7.682], [3.19, 10.448, 11.07], [1.134, 0.107, 16.702], [5.104, 2.772, 8.784], [9.246, 9.862, 11.017], [5.697, 9.625, 5.605], [1.774, 3.389, 8.139], [0.448, 4.19, 11.533], [5.662, 4.224, 6.67], [4.194, 8.428, 12.383], [3.788, 7.325, 8.438], [8.075, 9.73, 9.894], [4.27, 4.547, 23.236], [7.77, 9.799, 23.254], [6.02, 1.882, 22.139], [7.77, 0.767, 21.861], [4.762, 7.768, 17.771], [9.631, 4.571, 19.646], [6.022, 8.505, 23.623], [4.271, 3.294, 21.651], [7.774, 8.548, 21.668], [7.857, 7.355, 18.096], [5.196, 0.263, 16.228], [6.018, 5.694, 23.668], [6.017, 0.448, 23.675], [6.016, 9.888, 19.845], [6.016, 2.091, 19.971], [2.484, 5.42, 17.047], [4.383, 8.641, 19.597], [4.064, 9.154, 16.463], [6.013, 7.32, 19.977], [4.27, 0.766, 21.854], [9.508, 6.068, 18.288], [0.8, 3.257, 19.524], [4.27, 9.801, 23.25], [0.77, 0.768, 21.854], [0.77, 4.548, 23.241], [6.111, 6.138, 18.144], [4.273, 8.546, 21.667], [7.739, 3.474, 19.516], [7.769, 4.546, 23.239], [9.436, 9.841, 19.724], [2.52, 0.451, 23.672], [7.626, 2.188, 17.861], [7.612, 10.179, 17.948], [7.819, 4.827, 17.868], [2.522, 7.136, 22.148], [9.517, 3.255, 23.614], [6.022, 4.62, 19.627], [2.032, 9.362, 16.137], [4.193, 3.552, 19.363], [0.647, 8.651, 19.463], [9.523, 8.507, 23.624], [7.713, 8.766, 19.526], [0.392, 5.116, 17.075], [0.314, 7.651, 17.74], [7.771, 6.022, 21.856], [9.52, 1.885, 22.143], [6.413, 6.035, 16.024], [9.522, 7.138, 22.149], [2.522, 5.695, 23.669], [2.496, 7.842, 19.893], [9.38, 2.013, 20.009], [9.617, 7.3, 20.01], [2.54, 2.239, 20.022], [2.522, 3.255, 23.606], [0.766, 3.294, 21.657], [9.521, 0.45, 23.675], [2.52, 1.884, 22.137], [7.77, 3.295, 21.654], [4.74, 7.948, 15.056], [9.52, 5.695, 23.669], [0.772, 6.019, 21.855], [7.914, 1.781, 14.424], [0.771, 8.545, 21.667], [9.317, 0.804, 18.298], [0.77, 9.802, 23.25], [6.021, 7.137, 22.147], [6.019, 3.253, 23.608], [5.837, 0.794, 18.307], [4.348, 5.117, 17.842], [0.061, 2.422, 17.824], [4.272, 6.02, 21.85], [2.52, 8.507, 23.621], [2.582, 3.934, 15.817], [3.305, 6.872, 13.479], [7.263, 8.239, 14.572], [5.273, 4.17, 12.709], [2.25, 4.549, 19.018], [0.526, 3.194, 15.836], [0.181, 1.614, 11.994], [7.12, 3.646, 16.038], [1.878, 1.401, 16.154], [10.074, 8.284, 14.139], [0.752, 7.843, 15.748], [3.93, 2.079, 15.521], [9.082, 0.197, 12.387], [3.972, 10.149, 18.364], [4.67, 2.446, 17.759], [4.643, 2.205, 11.348], [10.46, 2.301, 13.778], [5.481, 3.351, 14.7], [8.538, 9.97, 14.496]]}, "structure_after_r2SCAN": {"cell_angstrom": [10.5, 10.5, 29.0], "elements": "Si O O O O O Si Si Si O O Si O O O O Si O Si O O Si Si O O O Si O O Si O O Si Si O Si O Si O O Si Si Si O O O O O Si O O O O O O O O O Si O O O Si O Si O Si O O O Si O Hf Hf Hf O O O O O O O O O O O O Hf Hf Hf O O Hf Hf Hf O Hf Hf O Hf Hf O O O O O Hf O O O Hf Hf O Hf O O O Hf O Hf O O O O O O O O Hf O O O O O O Hf Hf Hf O Hf O O O O O Gd O Gd O Gd Mg Gd O O Mg Gd O O O O O O Gd", "tags": "1110001011101001010110000001010001111000110010010101001010110110100101012222112221122111111211222121212111221111211122122111122222122121222111221111111111111111111", "positions_angstrom": [[9.328, 4.875, 11.495], [9.002, 5.164, 9.942], [5.498, 9.556, 10.345], [1.648, 9.165, 5.702], [3.771, 7.743, 5.325], [7.476, 1.032, 5.966], [8.66, 2.905, 13.635], [8.667, 5.42, 8.379], [10.139, 7.524, 12.646], [0.615, 10.59, 18.142], [6.306, 4.028, 10.725], [5.131, 8.196, 6.112], [8.666, 4.084, 14.781], [7.151, 5.95, 8.259], [3.136, 3.356, 7.268], [9.793, 8.422, 11.3], [9.757, 3.975, 6.356], [1.154, 7.071, 12.655], [4.71, 3.02, 7.24], [1.924, 2.347, 11.37], [1.995, 4.238, 9.503], [0.182, 9.459, 6.318], [2.316, 7.725, 6.021], [6.136, 0.165, 7.988], [9.752, 8.157, 5.981], [8.655, 4.036, 7.545], [6.038, 0.501, 6.428], [3.167, 1.185, 13.311], [9.465, 2.635, 5.551], [1.884, 4.021, 11.123], [4.958, 1.707, 6.302], [1.26, 6.576, 5.602], [10.224, 6.617, 6.166], [4.009, 9.141, 10.878], [5.473, 6.326, 13.326], [5.769, 2.642, 10.217], [9.721, 0.3, 16.089], [5.891, 5.716, 7.27], [1.317, 1.88, 8.569], [0.708, 3.971, 7.073], [6.581, 10.426, 9.533], [5.965, 7.231, 14.609], [0.189, 0.71, 8.728], [9.818, 6.382, 7.738], [2.282, 7.14, 15.61], [0.458, 9.828, 7.894], [9.933, 0.17, 5.603], [6.778, 1.385, 10.215], [9.016, 1.282, 6.319], [8.476, 3.637, 12.17], [6.062, 6.858, 6.096], [10.391, 0.385, 10.286], [9.345, 1.273, 7.94], [4.539, 5.926, 8.161], [3.543, 7.875, 9.926], [2.402, 7.455, 7.631], [9.187, 6.188, 12.422], [9.585, 5.311, 5.428], [3.254, 1.366, 11.746], [3.005, 4.785, 11.989], [4.741, 8.423, 7.682], [3.134, 10.559, 10.771], [0.83, 0.328, 16.528], [5.104, 2.772, 8.784], [9.188, 9.85, 10.935], [5.697, 9.625, 5.605], [1.774, 3.389, 8.139], [0.354, 4.292, 11.55], [5.662, 4.224, 6.67], [3.864, 8.64, 12.359], [3.788, 7.325, 8.438], [8.039, 9.722, 9.801], [3.906, 4.684, 22.953], [7.406, 9.937, 22.971], [5.655, 2.02, 21.856], [7.406, 0.905, 21.579], [4.37, 7.814, 17.557], [9.339, 4.742, 19.378], [5.657, 8.643, 23.341], [3.907, 3.432, 21.368], [7.409, 8.686, 21.386], [7.506, 7.498, 17.849], [4.839, 0.305, 16.02], [5.653, 5.832, 23.386], [5.652, 0.586, 23.392], [5.653, 9.993, 19.541], [5.63, 2.211, 19.699], [2.262, 5.583, 16.852], [4.013, 8.745, 19.332], [3.674, 9.183, 16.23], [5.666, 7.45, 19.725], [3.906, 0.904, 21.571], [9.18, 6.253, 18.049], [0.473, 3.414, 19.277], [3.905, 9.939, 22.968], [0.405, 0.906, 21.572], [0.405, 4.686, 22.959], [5.786, 6.256, 17.952], [3.908, 8.684, 21.385], [7.427, 3.619, 19.273], [7.404, 4.684, 22.957], [9.069, 10.004, 19.458], [2.155, 0.589, 23.389], [7.288, 2.32, 17.643], [7.282, 10.317, 17.673], [7.513, 4.98, 17.68], [2.157, 7.274, 21.866], [9.152, 3.392, 23.332], [5.706, 4.736, 19.403], [1.678, 9.603, 15.878], [3.904, 3.625, 19.11], [0.288, 8.844, 19.23], [9.158, 8.645, 23.342], [7.37, 8.912, 19.256], [0.134, 5.421, 16.805], [-0.092, 7.902, 17.519], [7.406, 6.16, 21.573], [9.155, 2.023, 21.86], [6.142, 6.14, 15.837], [9.157, 7.276, 21.867], [2.157, 5.833, 23.386], [2.122, 7.966, 19.625], [9.041, 2.176, 19.755], [9.252, 7.469, 19.75], [2.196, 2.374, 19.756], [2.157, 3.393, 23.324], [0.401, 3.432, 21.375], [9.157, 0.588, 23.393], [2.156, 2.022, 21.855], [7.405, 3.433, 21.371], [4.597, 8.102, 14.884], [9.155, 5.833, 23.387], [0.407, 6.157, 21.572], [7.58, 1.839, 14.168], [0.406, 8.683, 21.385], [8.958, 0.973, 18.052], [0.406, 9.939, 22.967], [5.656, 7.275, 21.865], [5.654, 3.391, 23.326], [5.479, 0.87, 18.022], [4.094, 5.159, 17.593], [-0.314, 2.629, 17.593], [3.907, 6.158, 21.568], [2.156, 8.645, 23.339], [2.321, 4.21, 15.505], [3.131, 6.94, 13.403], [7.126, 8.305, 14.399], [5.166, 4.364, 12.51], [1.944, 4.661, 18.728], [0.238, 3.436, 15.629], [0.131, 1.526, 12.003], [6.785, 3.785, 15.849], [1.568, 1.648, 16.029], [9.867, 8.369, 14.026], [0.505, 7.987, 15.616], [3.629, 2.154, 15.277], [8.988, 0.203, 12.283], [3.58, 10.22, 18.096], [4.36, 2.537, 17.49], [4.555, 2.266, 11.307], [10.187, 2.324, 13.672], [5.172, 3.466, 14.464], [8.291, 10.096, 14.382]]}, "run_times": ["melt and quench of 2 cells with the learned potential PET-MAD, 64 runs (163 atoms): 2,871 to 4,697 s each on 4 vCPUs (AMD EPYC).", "r²SCAN relaxation in VASP, 126 runs (163 atoms): 988 to 4,144 s each on 16 vCPUs (AMD EPYC, Intel Xeon).", "HSE06 single point in VASP, 4 runs (163 atoms): 1,244 to 1,640 s each on 16 vCPUs (AMD EPYC, Intel Xeon)."]}